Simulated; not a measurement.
{"formula": "YRhAu2", "space_group": "I4/mmm", "property": "electric field gradients and quadrupole couplings", "method": {"name": "r²SCAN", "program": "dft", "known_error": "These runs use's own PAW data, which differ from the ground state's."}, "notes": ["The gradients are for atoms at rest. Vzz is the tensor's principal value of largest size. A coupling is the size of eQVzz/h, for the isotope's tabulated quadrupole moment Q (Stone, IAEA, INDC(NDS)-0833, 2021).", "Spin–orbit coupling is left out, which can move the gradients at and beside Au. In our tests it moved some heavy elements' by next to nothing, and Bi's in Bi₂Se₃ by over half."], "caution": "Some of these results are doubtful; see the notes after them.", "values": {"sites": {"Y": {"Vzz_1e21_V_per_m2": -1.59, "asymmetry": 0.0}, "Rh": {"Vzz_1e21_V_per_m2": -13.8, "asymmetry": 0.0}, "Au": {"Vzz_1e21_V_per_m2": 5.52, "asymmetry": 0.0, "Vzz_axis": "along c", "isotope": "197Au", "quadrupole_coupling_size_MHz": 73.0, "highest_NQR_line_MHz": 36.5}}}, "structure": {"cell": {"a": 4.008, "c": 9.047}, "sites": [["Y", "2a", 0, 0, 0], ["Rh", "2b", 0, 0, 0.5], ["Au", "4d", 0, 0.5, 0.25]], "relaxed_in": "r²SCAN", "starting_structure": "a calculated one from the Alexandria database"}, "ground_state": {"method": "r²SCAN", "program": "dft", "energy_above_hull_meV_per_atom": 20, "magnetic_order": "none"}, "notes_on_the_results": {"notes": ["By Löwdin's projections in the DFT code, Au's d orbitals hold 9.64 electrons, and dxy + dx²−y² − (dxz + dyz)/2 − dz² is +0.01, with z along the axis of Vzz. These counts move charge from anions to cations, so they compare only between sites with like neighbours, and to about 0.03 electron. A positive imbalance makes Vzz more positive, but uneven p orbitals, which aren't counted, often outweigh it.", "The gradient at Au is less sure than the known error says. Those of linear gold(I) were 11 to 38% too small, and those of square-planar gold(III) up to 1.9 mm/s off, most of all where the measured one is near zero.", "At Y and Rh, a coarser mesh of k-points may change the gradient by up to a quarter, or by 0.04 × 10²¹ V/m² where it is small."]}, "run_times": {"this_property": ["r²SCAN single point with electric field gradients (4 atoms, 16,000 k-points): 2.4 min on 4 vCPUs (Intel Xeon).", "r²SCAN single point with electric field gradients on a coarser k-mesh as a check (4 atoms, 5,400 k-points): 57 s on 4 vCPUs (Intel Xeon).", "r²SCAN single point (4 atoms, 3,200 k-points): 17 s on 4 vCPUs (AMD EPYC).", "Together these used 15 vCPU-minutes."]}}